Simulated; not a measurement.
{"material": "amorphous Ti₀.₇Nd₀.₃O₁.₈₅ on GaN", "family": "amorphous insulators on GaN and silicon carbide", "design": {"channel": "GaN", "host": "Ti", "guest": "Nd", "share": 0.3, "nitrogen": 0}, "what": "one cell of amorphous Ti₀.₇Nd₀.₃O₁.₈₅", "formula": "Nd10Ti24O63", "method": "Quenched from the melt with the learned potential PET-MAD, which also gave the vibrations, and relaxed with its cell in r²SCAN (our DFT code). The gap with vibrations is from one snapshot, so its difference from the gap at rest is noisy. A gap is at Γ. It passes over one filled level for every 20 anions, and up to as many empty ones that are spread over fewer than ten atoms. Our DFT code is version 0.2.0, and VASP is version 6.6.1, in our patched build r10. PET-MAD gives forces in two ways, as the gradient of its energy and by a quicker direct prediction, which needn't agree with it. This cell was quenched with the gradient, and the glasses in the method's own check against measurements with the direct forces. The optical permittivity is from r²SCAN in VASP.", "check_against_measurements": {"summary": "Barriers for holes were compared with 18 photoemission values from three groups, mostly of simple oxides on GaN. A change of insulator within one group's values was 0.63 eV off, against 1.03 eV for predicting no change, but among the metal oxides alone it was hardly better than predicting no change. Barriers for electrons failed the same check (1.6 eV off, no better than no change), and oxynitrides, the interface's own dipole and the other properties are unchecked.", "properties": {"barrier for holes": {"bar": "missed, with an error in a change of 0.63 eV, where 0.5 was allowed and predicting no change gives 1.03", "least_change_taken_as_resolved": "0.65 eV"}}, "failed": {"barrier for electrons": "an error in a change of 1.63 eV, against a bar of 0.50 and 1.60 for predicting no change"}}, "known_limit": "Against 12 measured cases on GaN and SiC, ten of this method's conduction edges were within about 0.8 eV, as often high as low. MgO's was about 3 eV too low, and that of an oxide of Al and Ti 1.5 eV too high. So a change in the barrier for electrons between insulators was no better than predicting none. Where our DFT code holds a lanthanide's 4f shell in the core, it uses pslibrary's PAW files with an added f projector. That projector was set by agreement with VASP, so a repeat in VASP isn't wholly independent.", "caveats": ["The learned potential treated Nd as La. DFT has Nd with its 4f shell in the core, so the edges leave out any 4f levels.", "By our own rule, a cell is partly crystallised if its cations' strongest Bragg peak is over half a perfect crystal's. Glassy ones have 0.15 to 0.4 of it, and some lie between.", "The hybrid's gaps of these glasses can miss those of real films by about 2 eV either way. Silica's is 9.9 eV against a measured 8.9 (Afanas'ev and Stesmans, 2000), and MgO's barriers on GaN are 2.3 eV for holes and 0.1 for electrons, against a measured 1.2 and 2.8 (Supardan and colleagues, 2019)."], "quench_ps": 14.4, "partly_crystallised": false, "density_g_cm3": 4.419, "optical_permittivity_zz": 4.35, "gap_ev": {"r2scan": 3.632, "hse06": 4.847, "dielectric_dependent_pbe0": 5.418, "dielectric_dependent_pbe0_with_vibrations": 5.057}, "cations": {"Nd": {"anions_around": 7.3, "median_bond_angstrom": 2.459}, "Ti": {"anions_around": 5.25, "median_bond_angstrom": 1.903}}, "largest_force_left_ev_angstrom": 0.054, "structure_from_learned_potential": {"lattice_angstrom": [[11.212, 0.0, 0.0], [0.0, 11.212, 0.0], [0.0, 0.0, 11.212]], "sites_fractional": [["O", 0.1375, 0.8388, 0.7934], ["Nd", 0.7732, 0.8833, 0.7128], ["Nd", 0.9871, 0.331, 0.328], ["Nd", 0.8761, 0.7277, 0.4061], ["O", 0.2993, 0.296, 0.6253], ["O", 0.7291, 0.2953, 0.7586], ["O", 0.3454, 0.8103, 0.714], ["Ti", 0.3705, 0.1463, 0.7086], ["O", 0.4235, 0.4041, 0.4749], ["Ti", 0.4601, 0.0175, 0.2042], ["O", 0.7613, 0.0847, 0.7088], ["O", 0.5165, 0.8903, 0.1136], ["Nd", 0.1269, 0.3626, 0.7813], ["O", 0.532, 0.6757, 0.8392], ["O", 0.1256, 0.2584, 0.1462], ["O", 0.9199, 0.7961, 0.8655], ["O", 0.9363, 0.1435, 0.1981], ["Ti", 0.0347, 0.9251, 0.8965], ["O", 0.1884, 0.7271, 0.2491], ["O", 0.764, 0.8825, 0.4926], ["O", 0.3284, 0.5877, 0.3712], ["Nd", 0.752, 0.5247, 0.1331], ["O", 0.842, 0.6205, 0.965], ["Ti", 0.3673, 0.1691, 0.9676], ["O", 0.8413, 0.5141, 0.3618], ["Ti", 0.6842, 0.4403, 0.6839], ["Ti", 0.5463, 0.7823, 0.9818], ["O", 0.8146, 0.7204, 0.1743], ["O", 0.5218, 0.148, 0.6283], ["Ti", 0.4801, 0.7253, 0.6974], ["O", 0.3708, 0.7939, 0.9636], ["O", 0.1756, 0.9778, 0.9568], ["O", 0.6078, 0.3823, 0.0501], ["O", 0.9007, 0.3751, 0.1334], ["Ti", 0.2153, 0.4132, 0.1205], ["Ti", 0.7026, 0.4467, 0.411], ["O", 0.0063, 0.8702, 0.3302], ["O", 0.6957, 0.3298, 0.3063], ["O", 0.1357, 0.0189, 0.2386], ["Ti", 0.4863, 0.589, 0.4459], ["O", 0.5626, 0.9899, 0.3444], ["O", 0.5254, 0.4242, 0.7415], ["O", 0.1001, 0.489, 0.2309], ["Ti", 0.6332, 0.2261, 0.0095], ["Ti", 0.8797, 0.1932, 0.7955], ["Ti", 0.1772, 0.8713, 0.3269], ["Ti", 0.1689, 0.5842, 0.3453], ["O", 0.9563, 0.9038, 0.0597], ["O", 0.3443, 0.5257, 0.1284], ["Ti", 0.9112, 0.6392, 0.7887], ["O", 0.5792, 0.5284, 0.3141], ["O", 0.1541, 0.2008, 0.3954], ["O", 0.6265, 0.5467, 0.5445], ["O", 0.2957, 0.0532, 0.6176], ["O", 0.3826, 0.1416, 0.3166], ["Ti", 0.2612, 0.3211, 0.4484], ["Ti", 0.9619, 0.9792, 0.2081], ["O", 0.6989, 0.8393, 0.9452], ["O", 0.4967, 0.7423, 0.4114], ["O", 0.3328, 0.0799, 0.1063], ["O", 0.0693, 0.6531, 0.4508], ["O", 0.0485, 0.568, 0.7658], ["O", 0.7931, 0.191, 0.9847], ["Nd", 0.4252, 0.4917, 0.9412], ["Ti", 0.3966, 0.4386, 0.6448], ["Ti", 0.2888, 0.8951, 0.8658], ["O", 0.9967, 0.2561, 0.9106], ["O", 0.7363, 0.1315, 0.4735], ["O", 0.9611, 0.2571, 0.6834], ["O", 0.2864, 0.3409, 0.2828], ["O", 0.2781, 0.2225, 0.843], ["O", 0.5752, 0.8397, 0.6454], ["O", 0.8072, 0.962, 0.259], ["O", 0.9086, 0.728, 0.646], ["O", 0.5605, 0.6511, 0.0677], ["O", 0.7832, 0.5429, 0.7474], ["Ti", 0.8345, 0.7754, 0.0217], ["Nd", 0.4014, 0.7152, 0.2096], ["Nd", 0.4205, 0.9363, 0.4948], ["Ti", 0.7186, 0.9963, 0.3882], ["O", 0.3625, 0.3093, 0.0548], ["O", 0.4038, 0.6086, 0.5988], ["O", 0.5177, 0.2013, 0.9002], ["O", 0.181, 0.4429, 0.9728], ["O", 0.344, 0.9095, 0.2847], ["O", 0.5656, 0.1489, 0.1362], ["Ti", 0.6797, 0.1889, 0.6163], ["Nd", 0.4894, 0.3297, 0.2459], ["O", 0.723, 0.3468, 0.5478], ["Nd", 0.1664, 0.7057, 0.6376], ["O", 0.3856, 0.026, 0.8411], ["Ti", 0.2281, 0.1592, 0.2438], ["Ti", 0.9375, 0.2404, 0.0626], ["O", 0.2219, 0.8515, 0.4789], ["O", 0.1511, 0.4322, 0.4641], ["O", 0.9494, 0.0336, 0.8192], ["O", 0.2981, 0.4953, 0.7597]]}, "structure_after_r2scan": {"lattice_angstrom": [[11.112, 0.115, -0.085], [0.115, 11.403, 0.163], [-0.085, 0.163, 10.679]], "sites_fractional": [["O", 0.1503, 0.8404, 0.7752], ["Nd", 0.7907, 0.8867, 0.7209], ["Nd", 0.9917, 0.3395, 0.3314], ["Nd", 0.8753, 0.72, 0.4179], ["O", 0.3064, 0.2983, 0.6323], ["O", 0.7134, 0.2752, 0.7823], ["O", 0.3661, 0.8152, 0.6965], ["Ti", 0.3662, 0.1432, 0.7151], ["O", 0.4368, 0.4145, 0.481], ["Ti", 0.4516, 0.008, 0.1897], ["O", 0.7681, 0.0837, 0.6932], ["O", 0.504, 0.8901, 0.0924], ["Nd", 0.1193, 0.3608, 0.7803], ["O", 0.5573, 0.6752, 0.8226], ["O", 0.123, 0.2659, 0.159], ["O", 0.94, 0.7818, 0.8676], ["O", 0.9356, 0.1497, 0.2136], ["Ti", 0.0466, 0.9091, 0.8946], ["O", 0.1758, 0.7336, 0.2374], ["O", 0.7751, 0.8869, 0.4909], ["O", 0.337, 0.6106, 0.3627], ["Nd", 0.7445, 0.5239, 0.143], ["O", 0.8414, 0.6186, 0.9712], ["Ti", 0.3674, 0.1844, 0.9727], ["O", 0.8461, 0.5091, 0.3766], ["Ti", 0.69, 0.4303, 0.6983], ["Ti", 0.56, 0.7739, 0.9635], ["O", 0.8201, 0.7135, 0.1906], ["O", 0.5118, 0.1349, 0.6146], ["Ti", 0.5088, 0.7432, 0.667], ["O", 0.379, 0.7648, 0.9475], ["O", 0.1895, 0.9362, 0.9741], ["O", 0.6077, 0.3828, 0.0323], ["O", 0.8924, 0.3772, 0.1347], ["Ti", 0.2093, 0.4205, 0.113], ["Ti", 0.7009, 0.4539, 0.4218], ["O", 0.996, 0.8737, 0.3384], ["O", 0.6853, 0.3536, 0.2971], ["O", 0.1314, 0.0241, 0.2566], ["Ti", 0.4819, 0.5929, 0.4496], ["O", 0.5577, 0.9771, 0.3314], ["O", 0.5321, 0.4294, 0.7605], ["O", 0.0962, 0.4936, 0.2355], ["Ti", 0.6303, 0.2392, 0.963], ["Ti", 0.8824, 0.183, 0.793], ["Ti", 0.1692, 0.8695, 0.3301], ["Ti", 0.1691, 0.5925, 0.3419], ["O", 0.9614, 0.9003, 0.0644], ["O", 0.3153, 0.548, 0.1062], ["Ti", 0.9123, 0.6247, 0.7903], ["O", 0.5913, 0.5599, 0.3222], ["O", 0.1574, 0.22, 0.4086], ["O", 0.6362, 0.5439, 0.564], ["O", 0.2838, 0.0574, 0.621], ["O", 0.3831, 0.1354, 0.3283], ["Ti", 0.273, 0.3332, 0.4515], ["Ti", 0.9549, 0.9837, 0.2118], ["O", 0.713, 0.837, 0.9457], ["O", 0.5054, 0.7497, 0.4803], ["O", 0.316, 0.0933, 0.1099], ["O", 0.075, 0.6613, 0.4557], ["O", 0.0554, 0.5696, 0.7483], ["O", 0.7884, 0.182, 0.9902], ["Nd", 0.4412, 0.5132, 0.9422], ["Ti", 0.3998, 0.4384, 0.6591], ["Ti", 0.2994, 0.8871, 0.8576], ["O", 0.9964, 0.2417, 0.9122], ["O", 0.7115, 0.1354, 0.4499], ["O", 0.955, 0.2587, 0.676], ["O", 0.302, 0.3497, 0.2816], ["O", 0.2577, 0.2084, 0.8487], ["O", 0.5903, 0.8742, 0.6719], ["O", 0.7947, 0.9709, 0.2376], ["O", 0.8635, 0.7056, 0.648], ["O", 0.565, 0.6495, 0.0686], ["O", 0.8146, 0.4941, 0.7693], ["Ti", 0.8467, 0.7679, 0.0315], ["Nd", 0.3791, 0.7269, 0.1754], ["Nd", 0.4108, 0.9533, 0.494], ["Ti", 0.7135, 0.9928, 0.3794], ["O", 0.3596, 0.3304, 0.0448], ["O", 0.3991, 0.5999, 0.6118], ["O", 0.497, 0.2145, 0.863], ["O", 0.1312, 0.4366, 0.9748], ["O", 0.3398, 0.9057, 0.2767], ["O", 0.5414, 0.1507, 0.0948], ["Ti", 0.6679, 0.1807, 0.6061], ["Nd", 0.4965, 0.2987, 0.2366], ["O", 0.7163, 0.338, 0.555], ["Nd", 0.1992, 0.6894, 0.6415], ["O", 0.3882, 0.0199, 0.8502], ["Ti", 0.2215, 0.1602, 0.2548], ["Ti", 0.9273, 0.2412, 0.0678], ["O", 0.2245, 0.8499, 0.4842], ["O", 0.1705, 0.4512, 0.4739], ["O", 0.9557, 0.0219, 0.8159], ["O", 0.2959, 0.4868, 0.779]]}, "run_times": ["r²SCAN and HSE06 on the channel's crystal in our DFT code (4 atoms): 11 s on 16 vCPUs (Intel Xeon).", "melt and quench of the insulator on the channel with PET-MAD, 10 runs (291 atoms): 588 to 1,974 s each on 16 vCPUs (AMD EPYC, Intel Xeon).", "r²SCAN relaxation of the stack in our DFT code, 10 runs (381 atoms): 608 to 1,703 s each on 16 vCPUs (Intel Xeon).", "melt, quench and vibrations of the glass with PET-MAD, on its energy's gradient, 6 runs (97 atoms): 2,768 to 2,967 s each on 4 vCPUs (AMD EPYC).", "r²SCAN relaxation of the glass in our DFT code, 6 runs (97 atoms): 159 to 588 s each on 16 vCPUs (AMD EPYC).", "levels of the glass in our DFT code, once with HSE06 and twice with dielectric-dependent PBE0, 6 runs (97 atoms): 223 to 446 s each on 16 vCPUs (AMD EPYC)."]}